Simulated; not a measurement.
{"formula": "La2ZrIr3Ge4", "space_group": "P-4m2", "property": "electric field gradients and quadrupole couplings", "method": {"name": "r²SCAN", "program": "dft", "known_error": "These runs use's own PAW data, which differ from the ground state's."}, "notes": ["The gradients are for atoms at rest. Vzz is the tensor's principal value of largest size. A coupling is the size of eQVzz/h, for the isotope's tabulated quadrupole moment Q (Stone, IAEA, INDC(NDS)-0833, 2021). A site's number counts its element's sites in the structure's order.", "Spin–orbit coupling is left out, which can move the gradients at and beside Ir. In our tests it moved some heavy elements' by next to nothing, and Bi's in Bi₂Se₃ by over half."], "caution": "Some of these results are doubtful; see the notes after them.", "structure": {"cell": {"a": 4.27, "c": 10.886}, "sites": [["La", "2g", 0, 0.5, 0.2655], ["Zr", "1a", 0, 0, 0], ["Ir", "1b", 0.5, 0.5, 0], ["Ir", "2g", 0, 0.5, 0.6177], ["Ge", "1c", 0.5, 0.5, 0.5], ["Ge", "1d", 0, 0, 0.5], ["Ge", "2g", 0, 0.5, 0.8463]], "relaxed_in": "r²SCAN", "starting_structure": "a calculated one from the Alexandria database"}, "values": {"sites": {"La": {"Vzz_1e21_V_per_m2": 5.34, "asymmetry": 0.33, "isotope": "139La", "quadrupole_coupling_size_MHz": 26.6, "highest_NQR_line_MHz": 5.63}, "Zr": {"Vzz_1e21_V_per_m2": 4.79, "asymmetry": 0.0, "isotope": "91Zr", "quadrupole_coupling_size_MHz": 20.4, "highest_NQR_line_MHz": 6.11}, "Ir1": {"Vzz_1e21_V_per_m2": 9.13, "asymmetry": 0.0, "Vzz_axis": "along c", "isotope": "191Ir", "quadrupole_coupling_size_MHz": 180, "highest_NQR_line_MHz": 90.1}, "Ir2": {"Vzz_1e21_V_per_m2": -9.52, "asymmetry": 0.07, "Vzz_axis": "along c (towards a neighbouring Ge)", "isotope": "191Ir", "quadrupole_coupling_size_MHz": 188, "highest_NQR_line_MHz": 94.0}, "Ge1": {"Vzz_1e21_V_per_m2": -5.17, "asymmetry": 0.0, "isotope": "73Ge", "quadrupole_coupling_size_MHz": 24.5, "highest_NQR_line_MHz": 4.08}, "Ge2": {"Vzz_1e21_V_per_m2": -5.97, "asymmetry": 0.0, "isotope": "73Ge", "quadrupole_coupling_size_MHz": 28.3, "highest_NQR_line_MHz": 4.72}, "Ge3": {"Vzz_1e21_V_per_m2": 8.2, "asymmetry": 0.66, "isotope": "73Ge", "quadrupole_coupling_size_MHz": 38.9, "highest_NQR_line_MHz": 6.24}}}, "ground_state": {"method": "r²SCAN", "program": "dft", "energy_above_hull_meV_per_atom": 82, "magnetic_order": "none"}, "notes_on_the_results": {"notes": ["By Löwdin's projections in the DFT code, Ir1's d orbitals hold 8.02 electrons, and dxy + dx²−y² − (dxz + dyz)/2 − dz² is +0.04, with z along the axis of Vzz; Ir2's d orbitals hold 8.11 electrons, and dxy + dx²−y² − (dxz + dyz)/2 − dz² is −0.04, with z along the axis of Vzz. These counts move charge from anions to cations, so they compare only between sites with like neighbours, and to about 0.03 electron. A positive imbalance makes Vzz more positive, but uneven p orbitals, which aren't counted, often outweigh it.", "The gradient at Ir1 and Ir2 is less sure than the known error says.", "At La, Zr, Ge1, Ge2 and Ge3, a coarser mesh of k-points may change the gradient by up to a quarter, or by 0.04 × 10²¹ V/m² where it is small."]}, "run_times": {"this_property": ["r²SCAN single point with electric field gradients (10 atoms, 1,960 k-points): 2.3 min on 4 vCPUs (Intel Xeon).", "r²SCAN single point with electric field gradients on a coarser k-mesh as a check (10 atoms, 968 k-points): 2.1 min on 4 vCPUs (Intel Xeon).", "r²SCAN single point (10 atoms, 432 k-points): 39 s on 4 vCPUs (Intel Xeon).", "Together these used 20 vCPU-minutes."]}}